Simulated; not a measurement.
{"formula": "VIrPd2", "space_group": "Amm2", "property": "Bader charges", "method": {"name": "r²SCAN, with Bader's analysis of the density", "program": "our DFT code", "known_error": "In our tests on over 100 crystals, our DFT code's and VASP's mean charges of an element differed by 0.01 e in the median, and by about 0.3 e at most, in perchlorates, where our DFT code's match a calculation with all the electrons."}, "notes": ["A Bader charge is not an oxidation state: in a salt it's usually smaller, and in an alloy it also counts how the atoms share the space.", "Our own script averages the atoms' charges, and gives any maximum of the density on a bond between two like atoms of a non-metal or metalloid to those atoms.", "Electrons between the atoms, as in an electride, count as an atom's unless the density has a maximum there.", "The values leave out spin–orbit coupling.", "The remaining notes are on the crystal's structure and ground state.", "r²SCAN can give a metal moments that are too large, or that the real one lacks, and can choose the wrong order."], "caution": "The crystal's structure or ground state is in some doubt; see the notes after the results.", "values": {"mean_charges_e": {"V": 1.34, "Ir": -0.63, "Pd": -0.35}, "mean_basin_volumes_Å3": {"V": 9.3, "Ir": 17.3, "Pd": 15.0}}, "structure": {"cell": {"a": 4.379, "b": 5.495, "c": 9.393}, "sites": [["V", "2a", 0, 0, 0], ["V", "2b", 0.5, 0, 0.3224], ["Ir", "4d", 0, 0.2477, 0.2482], ["Pd", "2a", 0, 0, 0.495], ["Pd", "2b", 0.5, 0, 0.827], ["Pd", "4e", 0.5, 0.2467, 0.0749]], "relaxed_in": "r²SCAN", "starting_structure": "a calculated one from the Open Quantum Materials Database"}, "ground_state": {"method": "r²SCAN", "program": "our DFT code", "energy_above_hull_meV_per_atom": 91, "magnetic_order": "antiferromagnetic", "kind_of_order_is_decided_in_this_method": false}, "notes_on_the_results": {"notes": ["The remaining notes are on the crystal's structure and ground state.", "The magnetic order is undecided, since the lowest states are too close to rank with confidence."]}, "run_times": {"this_property": ["Our DFT code, r²SCAN single point with Bader charges (16 atoms, 384 k-points, spin-polarised): 2.1 min on 16 vCPUs (Intel Xeon)."]}}